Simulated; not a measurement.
{"formula": "TiPd3Al", "space_group": "Cmcm", "property": "surface energy and work function", "of": {"face": "(0 0 1)", "termination": "TiPd3Al, with TiPd3Al at 2.23 Å beneath it as cut"}, "method": {"name": "r²SCAN on a slab", "program": "dft", "known_error": "In our r²SCAN tests, work functions were 0.2 eV too low on average and up to 0.7 (37 faces of 16 crystals), and five elements' mean surface energies within 21% of measurement; compounds' are untested."}, "notes": ["The surface stress is rough: in our test on one face of a metal, it went from 0.8 to 1.9 N/m with the mesh and the thickness.", "The slab is bare and stoichiometric. A learned potential (PET-OMat) chose its cut and starting positions, from which r²SCAN relaxed it. A reconstruction may have been missed, and no other thickness was tried."], "values": {"surface_energy_J_per_m2": 1.59, "work_function_eV": 4.46, "tensile_surface_stress_averaged_over_directions_N_per_m": 1.9, "outer_atoms_move_out_from_slab_middle_A": {"Pd": {"least": -0.16, "greatest": 0.04}, "Al": -0.07, "Ti": -0.04}}, "structure": {"cell": {"a": 4.479, "b": 14.829, "c": 4.47}, "sites": [["Ti", "4c", 0, 0.1447, 0.25], ["Pd", "4c", 0, 0.5588, 0.25], ["Pd", "4c", 0, 0.7497, 0.25], ["Pd", "4c", 0, 0.9424, 0.25], ["Al", "4c", 0, 0.3555, 0.25]], "relaxed_in": "r²SCAN", "starting_structure": "a calculated one from the Alexandria database", "slab": {"atoms": 30, "thickness_A": 13.4, "surface_cell": {"a": 4.48, "b": 7.75, "gamma": 73.2}}}, "ground_state": {"method": "r²SCAN", "program": "dft", "energy_above_hull_meV_per_atom": 0, "magnetic_order": "none"}, "notes_on_the_results": {"notes": ["The cut breaks 12.0 Pd–Al (2.57 to 2.73 Å), 12.0 Pd–Pd (2.81 to 3.16 Å) and 12.0 Ti–Pd (2.58 to 2.73 Å) bonds per nm², for the two new faces together.", "The remaining notes are on the crystal's structure and ground state.", "The crystal's relaxation began in space group C2/c with 10 atoms in the primitive cell, and ended within 0.03 Å of the higher symmetry of space group Cmcm."]}, "run_times": {"this_property": ["The learned potential PET-OMat, first guess at the structure, which DFT may not use (10 atoms): 9 s on 4 vCPUs (Intel Xeon).", "The learned potential PET-OMat, screening and relaxations of candidate slabs, 4 runs (at most 112 atoms): from 22 s (1 face) to 2.8 min (14 faces) on 16 vCPUs, summing to 4.4 min.", "r²SCAN relaxation in a fixed cell, 3 runs (cell with vacuum): from 37 s (20 atoms, 81 k-points, 4 steps) to 4.3 min (30 atoms, 45 k-points, 5 steps) on 16 vCPUs (Intel Xeon), summing to 5.9 min.", "r²SCAN single point, 6 runs: from 43 s (10 atoms, 1,365 k-points) to 3.6 min (30 atoms, 91 k-points, cell with vacuum) on 16 vCPUs (Intel Xeon), summing to 10 min.", "Together these used 5.5 vCPU-hours.", "These runs were for 3 cuts of its faces together."]}}